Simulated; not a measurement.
{"formula": "TaB2", "space_group": "P6/mmm", "property": "phonon-limited electrical resistivity", "method": {"name": "Harmonic phonons and their coupling to the electrons by linear response in PBEsol, with spin–orbit coupling, and then the Boltzmann equation, whose result our own script scales to the converged plasma energy", "program": "dft", "known_error": "In our tests on 16 heavy metals it gave 0.6 to 1.3 times the measured resistivities, and typically 0.85 times."}, "notes": ["The mesh of phonons stands for a supercell 12 Å wide. The electrons' smearing of 0.4 eV, with which the phonons were calculated, can hide a weak charge-density wave.", "The resistivity that is given without an axis is the inverse of the conductivity's mean over directions, the mean free path is a mean too, and the plasma energy a root mean square.", "In our tests on 19 superconductors, which were without spin–orbit coupling, λ in PBEsol missed the value inferred from experiment by a factor of 1.4 on average.", "It's in PBEsol since the DFT code's linear response in r²SCAN doesn't take spin–orbit coupling."], "caution": "Some of these results are doubtful; see the notes after them.", "structure": {"cell": {"a": 3.09, "c": 3.306}, "sites": [["Ta", "1a", 0, 0, 0], ["B", "2d", "1/3", "2/3", 0.5]], "relaxed_in": "r²SCAN", "starting_structure": "a measured one from the Crystallography Open Database"}, "values": {"resistivity_300K_microohm_cm": 10, "resistivity_by_axis_300K_microohm_cm": {"a": 11, "c": 10}, "resistivity_rise_300K_percent_per_K": 0.42, "resistivity_77K_microohm_cm": 1.4, "resistivity_of_8nm_wire_along_best_of_three_axes_300K_microohm_cm": 17, "current_weighted_mean_free_path_300K_nm": 6.3, "drude_lifetime_300K_fs": 5.9, "electronic_thermal_conductivity_by_wiedemann_franz_300K_W_per_m_K": 70, "plasma_energy_eV": 8.9, "plasma_energy_by_axis_eV": {"a": 8.8, "c": 9.3}, "root_mean_square_fermi_speed_1e6_m_per_s": 0.94, "states_of_both_spins_at_fermi_level_per_eV_per_atom": 0.31, "electron_phonon_coupling_lambda": 0.89, "transport_electron_phonon_coupling": 0.85, "phonon_energy_below_which_half_of_the_transport_coupling_lies_meV": 18, "phonon_energy_below_which_half_of_the_resistivity_at_77K_lies_meV": 15}, "measured": ["Measured: resistivity 37 μΩ cm (hexagonal).", "Measured: resistivity 14 μΩ cm.", "Measured: resistivity 33 μΩ cm (AlB2 type).", "Measured: resistivity 14 μΩ cm (295 K, handbook value).", "Measured: resistivity 33 μΩ cm (298 K)."], "ground_state": {"method": "r²SCAN", "program": "dft", "energy_above_hull_meV_per_atom": 65, "magnetic_order": "none"}, "notes_on_the_results": {"notes": ["The values aren't for the structure given, but for the one to which it relaxes again in PBEsol without spin–orbit coupling, where its volume is 0.9% smaller.", "In μΩ cm, the resistivity is 1207 times the transport coupling, λ_tr, over the square of the plasma energy in eV, times 0.84 for how fully 300 K excites the phonons, and times 0.96 for the rest: the current favours the states that scatter least, and the bands change within kT of the Fermi level. The rise with temperature and the value at 77 K are by Ziman's formula, which at 77 K lay 10 to 80% above the full Boltzmann equation in our tests.", "The wire is a square one along c, the best of three directions at right angles, whose walls scatter every electron diffusely. Wires in other directions may differ: in our two tests on cubic metals, they gave up to 7% more in NiAl, and about twice as much in ReO₃.", "The mean free path isn't scaled to the converged plasma energy, and its convergence with the mesh for the Fermi surface wasn't checked. With an eighth of the points on the mesh for the Fermi surface, the resistivity comes out 1% lower, and the wire's differs by 1%. The full mesh's density of states is within 3% of the converged one. The phonons' own mesh wasn't refined."]}, "run_times": {"this_property": ["PBEsol single point (3 atoms, 448 k-points): 3 s on 4 vCPUs (AMD EPYC).", "PBEsol relaxation, 2 runs (3 atoms, 6 steps): 4 s (1,584 k-points) and 9 s (9,680 k-points) on 4 vCPUs (AMD EPYC).", "PBEsol+SOC DFPT electron–phonon coupling with its ground state, Boltzmann resistivity and Eliashberg equations (3 atoms, 12×12×12 k-mesh, 4×4×4 q-mesh, 32×32×32 fine k- and q-mesh): 17 min on 60 vCPUs (Intel Xeon).", "Together these used 17 vCPU-hours."]}}